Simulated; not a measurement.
{"formula": "CuInTeS", "space_group": "Cc", "property": "piezoelectric response", "method": {"name": "r²SCAN+rVV10, from the Berry phases and stresses of strained cells, the Born charges and the vibrations at Γ, at 0 K, with the response to a field in r²SCAN", "program": "dft", "known_error": "In our tests of r²SCAN on three crystals like wurtzite, d₃₃ was 2 to 20% from the measured one, and a soft crystal's coefficients, or those whose electrons' and atoms' parts largely cancel, can be much further off."}, "notes": ["The coefficients are the independent ones of one domain, in Voigt's notation, with x along a and y in the plane of a and b. e is for a held strain, and d for a free crystal.", "The values leave out spin–orbit coupling.", "The remaining notes are on the crystal's structure and ground state.", "r²SCAN+rVV10 puts Cu's and Ag's filled d levels too high, so such a compound's gap is typically 0.6 to 1.1 eV too narrow, and can close."], "values": {"largest_longitudinal_e_C_per_m2": 0.25, "largest_longitudinal_d_pC_per_N": 3.2, "largest_shear_d_pC_per_N": 5.0, "size_of_hydrostatic_d_pC_per_N": 1.3, "largest_longitudinal_g_mV_m_per_N": 27.8, "largest_thickness_coupling_k2_percent": 0.5, "largest_shear_thickness_coupling_k2_percent": 0.6, "largest_clamped_film_e31f_C_per_m2": 0.17, "largest_harvesting_figure_GPa": 0.2, "e_C_per_m2": {"e11": -0.15, "e12": -0.03, "e13": -0.06, "e15": 0.1, "e24": -0.1, "e26": 0.01, "e31": 0.15, "e32": -0.16, "e33": 0.01, "e35": -0.01}, "d_pC_per_N": {"d11": -1.8, "d12": 0.3, "d13": 0.3, "d15": 3.0, "d24": -3.0, "d26": 0.6, "d31": 2.3, "d32": -2.6, "d33": 0.3, "d35": -0.4}, "elastic_constants_GPa": {"C11": 98.8, "C12": 35.6, "C13": 54.2, "C22": 98.5, "C23": 53.8, "C33": 82.8, "C44": 34.8, "C55": 35.8, "C66": 15.0, "C15": 1.0, "C25": -0.6, "C35": -0.5, "C46": 0.1}}, "structure": {"cell": {"a": 8.259, "b": 8.261, "c": 7.165, "beta": 125.06}, "sites": [["Cu", "4a", 0, 0.0969, 0], ["In", "4a", 0.0433, 0.3608, 0.5004], ["Te", "4a", 0.379, 0.1437, 0.2488], ["S", "4a", 0.4136, 0.3882, 0.7514]], "relaxed_in": "r²SCAN+rVV10", "starting_structure": "a calculated one from the Open Quantum Materials Database"}, "ground_state": {"method": "r²SCAN+rVV10", "program": "dft", "energy_above_hull_meV_per_atom": 23, "magnetic_order": "none"}, "notes_on_the_results": {"notes": ["The longitudinal e is largest in size along (x, y, z) = (−0.88, 0.00, 0.47), at +0.25 C/m². Of that, −0.58 comes from the electrons with the atoms held, and +0.83 from the atoms' shifts.", "A plate's most nearly longitudinal thickness vibration has a coupling k² of up to 0.5%, with the plate's normal along (x, y, z) = (−0.91, 0.00, 0.42). Along it, the static permittivity with the cell held is 13.1, and the stiffness against stretching is 105 GPa. A shear thickness vibration's k² is up to 0.6%, with the normal along (x, y, z) = (−0.57, 0.52, 0.63). Its motion is along (x, y, z) = (0.68, 0.73, 0.03), with an e of 0.16 C/m² in size and a stiffness at zero field of 32.4 GPa. The static permittivity along that normal is 13.4.", "In a film that its substrate holds in the plane, the transverse coefficient e₃₁,f, which is the charge on its faces for a stretch in the plane, is up to 0.17 C/m² in size, with the film's normal along (x, y, z) = (−0.05, 0.00, 1.00). With that normal, e₃₁,f is −0.17 C/m² for a stretch along (x, y, z) = (0.00, 1.00, 0.00), against +0.15 for one across that. Of the −0.17, +0.61 comes from the electrons with the atoms held, and −0.78 from the atoms' shifts. The harvesting figure e₃₁,f²/ε is up to 0.2 GPa, with the normal along (x, y, z) = (−0.06, 0.00, 1.00), where the film's relative permittivity is 14.2.", "In size, the largest longitudinal d is 3.2 pC/N, along (x, y, z) = (−0.89, 0.00, 0.46). The largest voltage coefficient g of a plate with electrodes on its faces, which is d over the free crystal's permittivity, both along its normal, is 27.8 mV m/N, along (x, y, z) = (−0.89, 0.00, 0.45). The largest shear coefficient of any cut is 5.0 pC/N in size, with the field along (x, y, z) = (−0.11, 0.00, 0.99), and the shear in the plane normal to the field. The hydrostatic coefficient, which is the polarisation that an equal pressure on all sides gives, is 1.3 pC/N in size."]}, "run_times": {"this_property": ["r²SCAN+rVV10 finite-difference Γ-point phonons with their ground state (8 atoms, 200 k-points): 2.7 min on 16 vCPUs (AMD EPYC).", "r²SCAN DFPT permittivity and Born charges with their ground state (8 atoms, 200 k-points, further k-points of its own for the field's response): 1.7 min on 16 vCPUs (AMD EPYC).", "r²SCAN+rVV10 single point with Berry-phase polarisation, 9 runs (8 atoms, 448 k-points): 41 s to 2.3 min each on 16 vCPUs (AMD EPYC), summing to 9.6 min.", "Together these used 3.7 vCPU-hours."]}}